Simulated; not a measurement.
{"formula": "Pt4GeSi", "space_group": "P4/mmm", "property": "Bader charges", "method": {"name": "r²SCAN, with Bader's analysis of the density", "program": "our DFT code", "known_error": "In our tests on over 100 crystals, our DFT code's and VASP's mean charges of an element differed by 0.01 e in the median, and by about 0.3 e at most, in perchlorates, where our DFT code's match a calculation with all the electrons."}, "notes": ["A Bader charge is not an oxidation state: in a salt it's usually smaller, and in an alloy it also counts how the atoms share the space.", "Our own script averages the atoms' charges, and gives any maximum of the density on a bond between two like atoms of a non-metal or metalloid to those atoms.", "Electrons between the atoms, as in an electride, count as an atom's unless the density has a maximum there.", "The values leave out spin–orbit coupling."], "values": {"mean_charges_e": {"Pt": -0.62, "Ge": 0.83, "Si": 1.63}, "mean_basin_volumes_Å3": {"Pt": 19.3, "Ge": 11.4, "Si": 7.5}}, "structure": {"cell": {"a": 3.953, "c": 6.161}, "sites": [["Pt", "4i", 0, 0.5, 0.2607], ["Ge", "1a", 0, 0, 0], ["Si", "1d", 0.5, 0.5, 0.5]], "relaxed_in": "r²SCAN", "starting_structure": "a calculated one from the Alexandria database"}, "ground_state": {"method": "r²SCAN", "program": "our DFT code", "energy_above_hull_meV_per_atom": 0, "magnetic_order": "none"}, "run_times": {"this_property": ["Our DFT code, r²SCAN single point with Bader charges (6 atoms, 968 k-points): 27 s on 4 vCPUs (AMD EPYC)."]}}